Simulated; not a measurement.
{"formula": "Ca4RhIn", "space_group": "C2/c", "property": "electric field gradients and quadrupole couplings", "method": {"name": "r²SCAN", "program": "dft", "known_error": "In our tests on 74 crystals, 83 quadrupole couplings of various elements lay typically 10% from the measured ones, and within 25% four times in five, though small ones can be far off."}, "notes": ["The gradients are for atoms at rest. Vzz is the tensor's principal value of largest size. A coupling is the size of eQVzz/h, for the isotope's tabulated quadrupole moment Q (Stone, IAEA, INDC(NDS)-0833, 2021). A site's number counts its element's sites in the structure's order.", "Spin–orbit coupling is left out, which can move the gradients at and beside In. In our tests it moved some heavy elements' by next to nothing, and Bi's in Bi₂Se₃ by over half."], "caution": "Some of these results are doubtful; see the notes after them.", "structure": {"cell": {"a": 9.036, "b": 13.647, "c": 6.143, "beta": 109.87}, "sites": [["Ca", "8f", 0.1112, 0.1656, 0.0564], ["Ca", "8f", 0.2133, 0.4271, 0.3616], ["Rh", "4e", 0, 0.0016, 0.25], ["In", "4e", 0, 0.633, 0.25]], "relaxed_in": "r²SCAN", "starting_structure": "a calculated one from the Alexandria database"}, "values": {"sites": {"Ca1": {"Vzz_1e21_V_per_m2": 2.48, "asymmetry": 0.75, "isotope": "43Ca", "quadrupole_coupling_size_MHz": 2.44, "highest_NQR_line_MHz": 0.492}, "Ca2": {"Vzz_1e21_V_per_m2": -1.08, "asymmetry": 0.91, "isotope": "43Ca", "quadrupole_coupling_size_MHz": 1.07, "highest_NQR_line_MHz": 0.209}, "Rh": {"Vzz_1e21_V_per_m2": -13.8, "asymmetry": 0.16}, "In": {"Vzz_1e21_V_per_m2": -6.98, "asymmetry": 0.77, "Vzz_axis": "at 64° to its shortest bond (to Ca)", "isotope": "115In", "quadrupole_coupling_size_MHz": 130, "highest_NQR_line_MHz": 20.6}}}, "ground_state": {"method": "r²SCAN", "program": "dft", "energy_above_hull_meV_per_atom": 0, "magnetic_order": "none"}, "notes_on_the_results": {"notes": ["By Löwdin's projections, In's p orbital along the axis of Vzz holds 1.05 electrons, and the two across it 0.97 each on average. These counts move charge from anions to cations, so they compare only between sites with like neighbours, and to about 0.03 electron. In our tests an imbalance of under 0.2 electron followed the gradient poorly.", "At Ca1, Ca2 and Rh, a coarser mesh of k-points may change the gradient by up to a quarter, or by 0.04 × 10²¹ V/m² where it is small.", "Where the asymmetry is near 1, Vzz's sign and axis say little."]}, "run_times": {"this_property": ["r²SCAN single point with electric field gradients, 2 runs (12 atoms): 13 s (288 k-points) and 23 s (588 k-points) on 16 vCPUs (AMD EPYC).", "r²SCAN single point (12 atoms, 288 k-points): 26 s on 16 vCPUs (AMD EPYC).", "Together these used 17 vCPU-minutes."]}}